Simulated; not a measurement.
{"formula": "CaGa2O4", "space_group": "Pna2_1", "property": "Pockels effect", "method": {"name": "r²SCAN perturbation theory for χ⁽²⁾, the Raman tensors, the Born charges and the vibrations at Γ, in a clamped cell at 0 K and at low optical frequency", "program": "The DFT code, with our own scripts for combining those by Veithen, Gonze and Ghosez's formula", "known_error": "In our tests on ten bulk crystals with gaps over 1.5 eV in r²SCAN, a main entry was typically 16% from the measured one and 0.6 to 1.3 times it, but three or four times off against films of AlN and GaN, and other entries were rougher."}, "notes": ["r is in Voigt's notation, with x, y and z along a, b and c. Symmetry gives the entries that aren't listed, and all change sign in the inverted crystal.", "Each largest value is over all polarisations of the light and directions of the field. The field's sense, which isn't given, is the one that makes r positive, and its parts' signs follow that.", "A field E changes the refractive index n by −n³rE/2.", "The remaining notes are on the crystal's structure and ground state.", "The gap in r²SCAN is typically 20 to 30% too narrow, by our tests."], "values": {"largest_r_pm_per_V": 1.0, "largest_n3r_pm_per_V": 6.1, "largest_n3r_over_the_permittivity_along_the_field_pm_per_V": 0.54, "of_the_largest_r": {"light_polarised": "along a", "field": "along c", "electrons_part_pm_per_V": -0.04, "ions_part_pm_per_V": 1.05, "clamped_permittivity_along_the_field": 11.3, "vibrations_that_give_most": [{"frequency_cm-1": 81, "part_pm_per_V": 0.43, "kinetic_energy": "53% on Ga, 24% on Ca and 23% on O"}, {"frequency_cm-1": 252, "part_pm_per_V": 0.42, "kinetic_energy": "50% on O and 46% on Ga"}]}, "r_pm_per_V": {"r13": 1.0, "r23": 0.5, "r42": 0.46, "r33": 0.17, "r51": 0.13}, "electrons_parts_pm_per_V": {"r13": -0.04, "r23": 0.08, "r42": 0.07, "r33": -0.16, "r51": -0.04}, "ions_parts_pm_per_V": {"r13": 1.05, "r23": 0.42, "r42": 0.39, "r33": 0.33, "r51": 0.17}, "refractive_indices_for_light_polarised": {"along a": 1.824, "along b": 1.787, "along c": 1.83}}, "measured": ["Measured on Ca(GaO2)2 (phase not stated): refractive index 1.778 (at 589 nm, greatest principal value).", "Measured on Ca(GaO2)2 (phase not stated): refractive index 1.751 (at 589 nm, least principal value)."], "structure": {"cell": {"a": 10.329, "b": 7.727, "c": 9.133}, "sites": [["Ca", "4a", 0.1144, 0.0027, 0], ["Ca", "4a", 0.1796, 0.4933, 0.0482], ["Ga", "4a", 0.094, 0.6853, 0.6717], ["Ga", "4a", 0.1166, 0.2838, 0.6729], ["Ga", "4a", 0.129, 0.6917, 0.3448], ["Ga", "4a", 0.1517, 0.2399, 0.3458], ["O", "4a", 0.0314, 0.4764, 0.6081], ["O", "4a", 0.0423, 0.2404, 0.8529], ["O", "4a", 0.047, 0.1729, 0.1944], ["O", "4a", 0.0921, 0.1338, 0.5157], ["O", "4a", 0.1798, 0.6578, 0.8443], ["O", "4a", 0.1974, 0.4706, 0.3193], ["O", "4a", 0.2058, 0.7455, 0.5223], ["O", "4a", 0.2037, 0.7946, 0.1789]], "relaxed_in": "r²SCAN", "starting_structure": "a measured one from the Crystallography Open Database"}, "ground_state": {"method": "r²SCAN", "program": "dft", "energy_above_hull_meV_per_atom": 0, "magnetic_order": "none"}, "notes_on_the_results": {"notes": ["The electrons' response keeps r²SCAN's own gap, which is about 3.8 eV on its k-mesh, though a mesh can miss the band edges. The cell is clamped, as above its acoustic resonances, so the part that a piezoelectric strain adds is left out.", "The product n³r is largest for about the same light and field as r.", "The ratio of n³r to the clamped permittivity along the field is largest for about the same light and field as r."]}, "run_times": {"this_property": ["r²SCAN DFPT Raman tensors and χ⁽²⁾ with their ground state (56 atoms, 2×2×2 k-mesh, 3×3×3 k-mesh for the density and further k-points of its own for the field's response): 9.4 min on 16 vCPUs (AMD EPYC).", "r²SCAN DFPT Γ-point phonons, permittivity and Born charges with their ground state (56 atoms, 3×3×3 k-mesh, further k-points of its own for the field's response): 15 min on 16 vCPUs (Intel Xeon).", "Together these used 6.4 vCPU-hours."]}}